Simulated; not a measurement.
{"formula": "Al4Sb3As", "space_group": "P-43m", "property": "a dopant's or impurity's charge states, levels and formation energy", "of": {"defect": "Zr on Al's site"}, "series": ["Guests on Al's site in Al4Sb3As (P-43m)", "Zr on Al's site in different crystals"], "results": {"r²SCAN+rVV10": {"method": {"name": "r²SCAN+rVV10 supercell at one k-point, searched from several starting structures in PBEsol, corrected for its size, and set against HSE06's band edges, with the energies of the states that are stable or nearly so from a larger supercell of 96 atoms at four k-points", "program": "VASP 6.6.1 for the supercells and the alignment of the band edges, and our DFT code for the host's permittivities, gap in HSE06 and competing phases, with our own scripts for the search, the relaxations and the size correction", "known_error": "As it's run here, against 33 measured levels of 4d and 5d metals on a site (21 in Si or Ge), this method was 0.18 eV off on average, or 14% of the gap (35% at worst), and mostly too high, where guessing mid-gap is 26% off. Any that it didn't find in the gap (5) count as at its edge. That passed our mark. As it's run here, 16 levels of single donors were 0.12 eV from measured ones on average, or 39% of their mean depth. It gave no value for 4 more, which may be the harder ones. The tests of the method as it's run here weren't blind: the calculation, and our rules for which values count, were refined after results on those cases had been seen, though nothing was fitted to them. With earlier builds and no larger supercell, a blind test missed our pass mark on 20 donors, whose depths were 0.15 eV from measured ones on average (75% of the mean depth). Formation energies were checked only for 8 interstitial 3d metals in Si, and were 0.43 eV (16%) from measured ones on average, and mostly too low.", "formation_energies": "They are VASP's, all lowered by 0.01 eV, which is our DFT code's difference from it on single points at a charge of +1, each with its own elements. That is because VASP's PAW files here are lighter."}, "values": {"host_band_gap_in_HSE06_eV": 1.42, "stable_charges": [1, 0], "further_charges_may_be_stable": true, "transition_levels": [{"charges": "+1/0", "rests_on": "the carrier's orbital in the distorted cell without it, which avoids self-interaction", "above_valence_band_eV": 0.97, "below_conduction_band_eV": 0.45, "kind": "electron localised at the defect"}], "formation_energy_with_fermi_level_at_valence_band_top_eV": {"+1": 1.63, "0": 2.6, "-1": 4.3, "-2": 6.34}, "formation_energy_with_fermi_level_in_mid_gap_eV": 2.34, "growth_for_these_energies": {"favours_the_defect": "most", "chemical_potentials_from_elements_at_0_K_eV": {"Zr": -1.66, "Al": -0.15}, "in_equilibrium_with": ["the phases into which the crystal would decompose, in its place", "solid AlAs from the Materials Project", "solid ZrAs from the Materials Project"]}, "unpaired_electrons": {"+1": 0, "0": 1}, "capture_of_a_carrier": {"charge_before": 0, "captures": "hole", "zero_phonon_line_eV": 0.97, "relaxation_energy_eV": 0.08, "mean_phonon_energy_meV": null, "huang_rhys_factor": null, "classical_barrier_to_nonradiative_capture_eV": null, "emission_peak_if_radiative_eV": 0.9, "emission_width_at_300_K_eV": 0.15}}, "bader_charges": {"method": "Bader's partition of r²SCAN+rVV10's density in our DFT code, on VASP's structures and spins, in units of e. They are usually much smaller than formal charges.", "by_the_cell's_charge": {"+1": {"guest": 1.65, "atom_that_it_replaces": 1.91, "nearest_neighbours": [{"element": "Sb", "count": 3, "mean_charge": -1.66, "in_the_perfect_crystal": -1.87}, {"element": "As", "count": 1, "mean_charge": -1.88, "in_the_perfect_crystal": -2.03}]}}}, "second_code": {"method": "Our DFT code repeated the stable states in r²SCAN+rVV10 as single points on VASP's structures and spins, with its own PAW files and its own energies of the elements. It then searched each for a lower electronic state, with the spin free and the atoms held. The structures, the band edges, any change in a larger supercell and any hydrogen-like estimate are taken from the first calculation, so those aren't checked. For a localised carrier only the closed shell at its structure was repeated, since its energy is taken from that.", "levels_above_valence_band": {"(+1/0)": {"VASP_eV": 0.97, "dft_eV": 0.97, "difference_as_percent_of_the_gap": -0.2}}, "formation_energy_from_the_elements_in_mid_gap": {"VASP_eV": 0.85, "dft_eV": 0.84, "difference_as_percent": -1.1}, "search_by_charge": {"+1": "It found no state more than 0.05 eV lower."}}}, "HSE06": {"method": {"name": "HSE06 supercell at one k-point, with the atoms relaxed from where r²SCAN+rVV10 left them after a search in PBEsol, and corrected for its size, with r²SCAN+rVV10's changes of energy in a larger supercell of 96 atoms at four k-points", "program": "Our DFT code, after the semilocal runs in VASP 6.6.1, with our own scripts for the search, the relaxations and the size correction", "known_error": "As it's run here, against 33 measured levels of 4d and 5d metals on a site (21 in Si or Ge), this method was 0.12 eV off on average, or 10% of the gap (32% at worst), and mostly too high, where guessing mid-gap is 26% off. Any that it didn't find in the gap (6) count as at its edge. That passed our mark. As it's run here, 19 levels of single donors were 0.10 eV from measured ones on average, or 32% of their mean depth. It gave no value for 1 more, which may be the harder ones. The tests of the method as it's run here weren't blind: the calculation, and our rules for which values count, were refined after results on those cases had been seen, though nothing was fitted to them. With an earlier build of VASP, no larger supercell and the atoms held, a blind test missed our pass mark on 20 donors, whose depths were 0.13 eV from measured ones on average (59% of the mean depth)."}, "values": {"host_band_gap_eV": 1.42, "stable_charges": [1, 0], "further_charges_may_be_stable": true, "transition_levels": [{"charges": "+1/0", "above_valence_band_eV": 0.85, "below_conduction_band_eV": 0.57}], "capture_of_a_carrier": {"charge_before": 0, "captures": "hole", "zero_phonon_line_eV": 0.85, "relaxation_energy_eV": 0.1, "mean_phonon_energy_meV": null, "huang_rhys_factor": null, "classical_barrier_to_nonradiative_capture_eV": null, "emission_peak_if_radiative_eV": 0.75, "emission_width_at_300_K_eV": 0.17}}}, "DD-RSH-CAM": {"method": {"name": "DD-RSH-CAM supercell at one k-point, with the atoms relaxed from where r²SCAN+rVV10 left them after a search in PBEsol, and corrected for its size, with r²SCAN+rVV10's changes of energy in a larger supercell of 96 atoms at four k-points", "program": "Our DFT code, after the semilocal runs in VASP 6.6.1, with our own scripts for the search, the relaxations and the size correction", "known_error": "As it's run here, against 31 measured levels of 4d and 5d metals on a site (21 in Si or Ge), this method was 0.17 eV off on average, or 13% of the gap (32% at worst), and mostly too high, where guessing mid-gap is 25% off. Any that it didn't find in the gap (6) count as at its edge. That passed our mark. It gave no value for 2 more. As it's run here, 20 levels of single donors were 0.15 eV from measured ones on average, or 50% of their mean depth, and mostly too deep. The tests of the method as it's run here weren't blind: the calculation, and our rules for which values count, were refined after results on those cases had been seen, though nothing was fitted to them. With an earlier build of VASP, no larger supercell and the atoms held, a blind test missed our pass mark on 17 donors, whose depths were 0.19 eV from measured ones on average (79% of the mean depth)."}, "values": {"host_band_gap_eV": 1.47, "stable_charges": [1, 0], "further_charges_may_be_stable": true, "transition_levels": [{"charges": "+1/0", "above_valence_band_eV": 0.88, "below_conduction_band_eV": 0.59}], "capture_of_a_carrier": {"charge_before": 0, "captures": "hole", "zero_phonon_line_eV": 0.88, "relaxation_energy_eV": 0.09, "mean_phonon_energy_meV": null, "huang_rhys_factor": null, "classical_barrier_to_nonradiative_capture_eV": null, "emission_peak_if_radiative_eV": 0.8, "emission_width_at_300_K_eV": 0.16}}}}, "agreement": "The functionals r²SCAN+rVV10, HSE06 and DD-RSH-CAM agree that this defect can turn positive (a donor level), and that it is stable at a charge of +1 and 0. A level counts here however deep it is, and needn't dope the crystal. Further charges may be stable in each. The one level that can be compared is (+1/0): r²SCAN+rVV10, HSE06 and DD-RSH-CAM put it 68%, 60% and 60% of the way up their gaps, and differ by 8% of the gap. These results aren't independent: the hybrids start from r²SCAN+rVV10's structures and spins, or from each other's, and try no other charge, and r²SCAN+rVV10 takes HSE06's band edges.", "formation_energy_from_the_elements_in_mid_gap": {"about": "The guest comes from its element at 0 K, and any atom that it replaces returns to its own, so no compound limits their chemical potentials. The Fermi level is in the middle of HSE06's gap, and each method has its own lowest charge there. The elements have r²SCAN's structures and magnetic orders in each method, but for weak moments and moves worth under 0.05 eV, and any change that r²SCAN found in a larger supercell is added in each. Unless it's noted otherwise, the r²SCAN and rev-vdW-DF2 values are VASP's, shifted by our DFT code's difference from it on single points in r²SCAN. The HSE06 value comes from the same code and supercells as its levels, with no dispersion forces. The rev-vdW-DF2 value comes from single points in VASP on r²SCAN's structures and spins, at each charge within 0.5 eV of the lowest in r²SCAN. HSE06's and rev-vdW-DF2's formation energies haven't been checked against measurements. HSE06's value rests on elemental Zr, and a hybrid is poorly suited to a metal with partly filled d bands.", "r²SCAN+rVV10": {"program": "VASP, shifted towards our DFT code", "charge": 1, "energy_eV": 0.84}, "HSE06": {"program": "our DFT code", "charge": 1, "energy_eV": 1.04, "by_charge_with_fermi_level_at_valence_band_top_eV": {"+1": 0.32, "0": 1.18}}, "rev-vdW-DF2": {"program": "VASP, shifted towards our DFT code", "charge": 1, "energy_eV": 1.1}, "agreement": {"on_the_sign": "they agree", "spread_eV": 0.26, "spread_as_percent_of_the_mean_size": 26}}, "explaining_quantities": {"about": "These are for the first supercell, and the charges that came out stable, except those whose energy is only an estimate. Each functional relaxes from the last one's structure, and stops once it's predicted to gain under 8 meV more (16 in r²SCAN, after its first step), so distances may be a few hundredths of an Å off its own minimum, or still the last one's. One k-point can split bonds that should be equal, by as much as 6% for a soft centre in a narrow gap, and so a splitting of that size doesn't show a real distortion. A guest's move off its site may be false too. Orbitals are Kohn–Sham ones at the supercell's one k-point, which misses the band edges, and count from that functional's own valence-band top with no correction for the cell's charge, so they aren't transition levels. The nearest atoms needn't all be bonded.", "host_band_edges_on_r²SCAN+rVV10's_structure_with_the_mean_potentials_aligned": {"r²SCAN+rVV10": {"valence_band_top_eV": 0.0, "conduction_band_bottom_eV": 1.13}, "HSE06": {"valence_band_top_eV": -0.26, "conduction_band_bottom_eV": 1.17}}, "host_static_permittivity_in_r²SCAN_principal_values": [11.3, 11.3, 11.3], "r²SCAN+rVV10": {"moments_and_shares": "within VASP's atomic spheres", "nearest_atoms_of_the_replaced_atom_Å": {"As": [2.51], "Sb": [2.65, 2.65, 2.65]}, "by_charge": {"+1": {"nearest_atoms_Å": {"As": [2.64], "Sb": [2.8, 2.8, 2.81]}, "guest_off_its_site_Å": 0.13, "largest_move_of_a_host_atom_Å": 0.26, "the_cell's_moment_μB": 0, "highest_filled_orbital": {"eV": -0.59, "percent_on_the_guest": 5}, "lowest_empty_orbital": {"eV": 0.96, "percent_on_the_guest": 79}}, "0": {"nearest_atoms_Å": {"As": [2.64], "Sb": [2.81, 2.81, 2.81]}, "guest_off_its_site_Å": 0.19, "largest_move_of_a_host_atom_Å": 0.31, "percent_of_the_trapped_carrier_on_the_guest": 80}}}, "HSE06": {"moments_and_shares": "Hirshfeld's and Voronoi's, in our DFT code", "nearest_atoms_of_the_replaced_atom_Å": {"As": [2.51], "Sb": [2.65, 2.65, 2.65]}, "by_charge": {"+1": {"nearest_atoms_Å": {"As": [2.62], "Sb": [2.78, 2.78, 2.78]}, "guest_off_its_site_Å": 0.13, "largest_move_of_a_host_atom_Å": 0.24, "the_cell's_moment_μB": 0, "highest_filled_orbital": {"eV": -0.63, "percent_on_the_guest": 2}, "lowest_empty_orbital": {"eV": 1.37, "percent_on_the_guest": 53}}, "0": {"nearest_atoms_Å": {"As": [2.65], "Sb": [2.83, 2.83, 2.84]}, "guest_off_its_site_Å": 0.19, "largest_move_of_a_host_atom_Å": 0.32, "the_cell's_moment_μB": 1, "moment_on_the_guest_μB": 0.75, "highest_filled_orbital": {"eV": 0.56, "percent_on_the_guest": 60}, "lowest_empty_orbital": {"eV": 1.76, "percent_on_the_guest": 35}}}}, "DD-RSH-CAM": {"moments_and_shares": "Hirshfeld's and Voronoi's, in our DFT code", "nearest_atoms_of_the_replaced_atom_Å": {"As": [2.51], "Sb": [2.65, 2.65, 2.65]}, "by_charge": {"+1": {"nearest_atoms_Å": {"As": [2.62], "Sb": [2.78, 2.78, 2.78]}, "guest_off_its_site_Å": 0.13, "largest_move_of_a_host_atom_Å": 0.24, "the_cell's_moment_μB": 0, "highest_filled_orbital": {"eV": -0.63, "percent_on_the_guest": 2}, "lowest_empty_orbital": {"eV": 1.45, "percent_on_the_guest": 50}}, "0": {"no_atom_moved_in_this_functional": true, "nearest_atoms_Å": {"As": [2.64], "Sb": [2.81, 2.81, 2.81]}, "guest_off_its_site_Å": 0.19, "largest_move_of_a_host_atom_Å": 0.31, "the_cell's_moment_μB": 1, "moment_on_the_guest_μB": 0.74, "highest_filled_orbital": {"eV": 0.54, "percent_on_the_guest": 59}, "lowest_empty_orbital": {"eV": 1.82, "percent_on_the_guest": 32}}}}}, "structure": {"host": {"relaxed_in": "r²SCAN+rVV10", "relaxed_by": "our DFT code", "cell": {"a": 6.035}, "sites": [["Al", "4e", 0.2401, 0.2401, 0.2401], ["Sb", "3c", 0, 0.5, 0.5], ["As", "1a", 0, 0, 0]], "starting_structure": "an ordered model of a disordered alloy, made by putting other elements into a structure from the Materials Project or the Crystallography Open Database and relaxing it with the learned potential PET-OMat"}, "defect_in_r²SCAN+rVV10": {"supercell_vectors_Å": [[-6.035, -6.035, 6.035], [-6.035, 6.035, 6.035], [-6.035, 0.0, -12.07]], "the_16_nearest_atoms_from_the_guest_by_charge_Å": {"+1": [["As", -1.54, -1.51, -1.53], ["Sb", 1.71, -1.38, 1.74], ["Sb", 1.69, 1.76, -1.39], ["Sb", -1.38, 1.74, 1.71], ["Al", 0.05, -2.87, -2.89], ["Al", -2.92, -2.87, 0.07], ["Al", -2.91, 0.1, -2.89], ["Al", 3.22, -2.81, 0.06], ["Al", 3.22, 0.09, -2.83], ["Al", 0.03, -2.82, 3.24], ["Al", -2.86, 0.09, 3.22], ["Al", 0.03, 3.26, -2.84], ["Al", -2.85, 3.25, 0.05], ["Al", 3.25, 0.13, 3.28], ["Al", 3.24, 3.29, 0.11], ["Al", 0.1, 3.29, 3.27]], "0": [["As", -1.51, -1.57, -1.49], ["Sb", 1.74, 1.76, -1.32], ["Sb", -1.32, 1.75, 1.76], ["Sb", 1.72, -1.38, 1.74], ["Al", -2.84, 0.07, -2.82], ["Al", 0.1, -2.9, -2.83], ["Al", -2.86, -2.9, 0.13], ["Al", 3.25, 0.09, -2.74], ["Al", -2.78, 0.09, 3.25], ["Al", 0.11, 3.26, -2.77], ["Al", -2.79, 3.26, 0.15], ["Al", 3.26, -2.83, 0.15], ["Al", 0.12, -2.82, 3.28], ["Al", 3.27, 0.09, 3.29], ["Al", 3.3, 3.28, 0.14], ["Al", 0.13, 3.28, 3.33]]}}}, "notes": {"on all the methods": ["Charges from +1 to −3 were calculated, in a supercell of 48 atoms whose images lie 10.5 Å apart. There, at one mean-value k-point, away from Γ, VASP relaxed 42 defect structures with PBEsol, and then, with r²SCAN+rVV10, the best at each charge that the defect held. A relaxation stops, often at its first step in the second functional, once it is predicted to gain under 4 meV more in the first or 8 meV in the second (16 after its first step), and that gain is counted. One that runs out of steps may have up to 50 meV left. The size correction (after Kumagai and Oba) uses a static permittivity of 11.3. Of the structures in PBEsol, 12 began from random distortions, at charges of +1, 0 and −1. Where PBEsol left other forms near the best there, the lowest few were relaxed in r²SCAN+rVV10 too. Last, six in PBEsol began from the best structure of a nearby charge. That stage found no clearly lower state that is counted.", "Only the nearest neighbours are listed, so longer bonds may be left out.", "Every value leaves out spin–orbit coupling, which in r²SCAN+rVV10 narrows the host's gap by 0.18 eV (16%).", "The host was relaxed with its symmetry kept. On a coarser k-mesh that both codes took, VASP's gap with the supercell's PAW files differs from our DFT code's in HSE06 by +0.018 eV (+1.3%), and in DD-RSH-CAM by +0.088 eV (+6.0%). The conduction-band bottom is set by our DFT code's gap, so depths below it from VASP's cells would change by as much against VASP's own.", "DD-RSH-CAM's share of exact exchange comes from the electronic permittivity in r²SCAN, and wasn't made self-consistent. Fitted to the screening in the random-phase approximation on r²SCAN's bands, its inverse range is 1.16 Å⁻¹.", "The search can still miss a lower structure. In 91 settled defects of a random sample, twelve further random starting structures at each charge that they held lowered the least energy at some Fermi level by over 0.1 eV in 11, in r²SCAN's first supercell. The median of those falls was 0.4 eV (17% of the gap), and the largest 1.9 eV. Counting unstable charges too, 27 of 424 states fell by over 0.1 eV. This record's values include no such further random structures.", "To scale any error here, 0.1 eV is 7% of this crystal's gap in HSE06. The tests and other runs of ours that the methods' notes cite mostly used earlier builds of the programs."], "on r²SCAN+rVV10": ["Aligned by the mean electrostatic potential, HSE06's valence-band top lies 0.26 eV below r²SCAN+rVV10's, and its conduction-band bottom 0.04 eV above r²SCAN+rVV10's, whose gap is 1.13 eV with the supercell's settings. Unless it is said below, a deep level stays put while those edges move, so its depth changes by that edge's shift.", "With r²SCAN+rVV10, VASP also relaxed the states that are stable or nearly so in a larger supercell, of 96 atoms whose images lie 14.8 Å apart, and corrected them likewise. That changed their energies by −0.11 eV at +1, −0.06 eV at 0, −0.08 eV at 0 with the electron trapped and −0.03 eV at −1. In that cell they and the perfect crystal were last relaxed with four k-points in place of one, which by itself changed their energies by up to 0.05 eV, except that a state with a trapped or a widely spread carrier kept one, and takes that change from a state without it. The results include those changes, while the structures and the relaxation that follows a capture are the first cell's. Any other charge takes the change of the nearest one that was repeated without a trapped carrier. Counting from the valence-band top, the first cell alone gave (+1/0) at 0.95 eV. A still larger cell might move the formation energy by up to as much again, either way.", "At the level (+1/0) the electron is localised on a single Zr (one with 1 As and 3 Sb neighbours). Its energy is taken from the orbital that it fills, in the distorted cell with that orbital empty, since r²SCAN would spread it out, and moves with the conduction-band bottom from r²SCAN to HSE06. It isn't known whether the defect can turn negative, since no starting structure put a second electron into the first one's distortion.", "At a charge of +1, it has 1 As at 2.64 Å and 3 Sb at 2.80 Å, where Al had 1 As at 2.51 Å and 3 Sb at 2.65 Å. At a charge of 0 the defect has the localised electron. 80% of its orbital is on one Zr. The Zr's bond to As, of 2.64 Å, hardly changes, and its 3 bonds to Sb, of 2.80 Å, hardly change.", "These energies put the crystal 26 meV per atom above its competing phases of other formulas, which is within the functional's error, so it is taken as level with them, which narrows the chemical potentials' range or fixes them.", "At a charge of 0 the defect can capture a hole from the valence-band top, which frees 0.97 eV. The atoms then move, by 1.7 amu^½ Å in mass-weighted distance, and give 0.08 eV to phonons, so the emission peaks at 0.90 eV. Of that relaxation, 0.03 eV is the correction for the cell's size, mostly for the ions' polarisation beyond it. The motion and its forces are only those within the cell. They relax too little within the cell for the phonons' energy to be told from noise, but by a classical estimate the band is 0.15 eV wide at half its height at 300 K. As it came, that energy is 31 meV, for a Huang–Rhys factor of 2.6, which is only for information. The two states' parabolas cross 2.5 eV up, which is the classical barrier to capture without light. Any error in HSE06's gap passes into these energies. This isn't the light of a transition within Zr's own d or f shells, which wasn't calculated. With so little relaxation the barrier can't be told from noise either. In our tests of an earlier version of this method in GaN, emission peaks were 0.15 to 0.9 eV too low, or 4 to 26% of its gap. This capture's relaxation rests on one k-point in the first supercell, and has no usable check on more. ", "Where Zr has a partly filled d or f shell, its levels are less sure, since r²SCAN misplaces such a shell.", "With the Fermi level at the valence-band top, the formation energy is 8.59 eV at a charge of −3. By these runs that charge is never stable, and in a larger cell the defect may not keep it.", "The chemical potentials rest on energies at 0 K in r²SCAN+rVV10, by our DFT code, of the elements, the host and any competing phases, each relaxed within its symmetry and searched for lower magnetic states in small cells. Those phases were picked from lists of known and predicted crystals by earlier calculations and learned potentials' estimates, so one may have been missed. Unmeasured cells that seem to be only the host with a little of the guest weren't counted.", "The formation energy depends only on the difference between the two chemical potentials, and other pairs may give the same."], "on HSE06": ["Our DFT code then relaxed the perfect cell and six of the defect's structures in HSE06, on the same lattice but without dispersion forces. The perfect cell's atoms moved by up to 0.01 Å, which gained 0.00 eV, and the defect's structures were given the same moves beforehand. The valence-band top and the gap of 1.42 eV are HSE06's by our DFT code for the crystal's own cell, whose atoms were relaxed likewise, but on a k-mesh and with its symmetry kept. That hardly changed the gap.", "At each structure's end our DFT code searched for a lower electronic state, with the net spin free. The atoms were held in that search, so it can miss a state that is lower only once they have moved. For the states that count it found none more than 0.03 eV lower.", "With r²SCAN+rVV10, VASP also relaxed the states that are stable or nearly so in a larger supercell, of 96 atoms whose images lie 14.8 Å apart, and corrected them likewise. That changed their energies by −0.11 eV at +1, −0.08 eV at 0 and −0.03 eV at −1. In that cell they and the perfect crystal were last relaxed with four k-points in place of one, which by itself changed their energies by up to 0.05 eV, except that a state with a trapped or a widely spread carrier kept one, and takes that change from a state without it. HSE06 wasn't run in that cell, and its energies at those charges are given the same changes. Any other charge takes the change of the nearest one that was repeated without a trapped carrier. Where its own electron is spread and not trapped, that state takes the change of the one without it.", "As the Fermi level rises through the gap, the defect's charge goes from +1 to 0. (+1/0) lies 0.85 eV above the valence-band top and 0.57 eV below the conduction-band bottom. No negative state was found to be stable in the gap (but no starting structure put a second electron into the first one's distortion).", "Counting from the valence-band top, the study from r²SCAN+rVV10's energies, in the same gap, has (+1/0) at 0.97 eV. That study's energy at a charge of 0 isn't plain r²SCAN's, whose self-interaction tends to spread a carrier. The trapped electron's energy is taken from its orbital, as calculated in the same structure without that carrier.", "At a charge of +1, it has 1 As at 2.62 Å and 3 Sb at 2.78 Å, where Al had 1 As at 2.52 Å and 3 Sb at 2.65 Å. At a charge of 0, with one unpaired electron and 75% of the atoms' spin on one Zr, it has 1 As at 2.65 Å and 3 Sb at 2.83 Å, where Al had 1 As at 2.52 Å and 3 Sb at 2.65 Å.", "The defect's own relaxation in HSE06 gained 0.00 eV at +1, 0.00 eV at 0, 0.00 eV at −1, 0.02 eV at −2 and 0.02 eV at −3. With self-interaction taken out, the study in r²SCAN traps an electron 0.45 eV from the conduction-band bottom, at a charge of 0. Methods can differ by half an eV or more on such a carrier, even on one structure.", "At a charge of 0 the defect can capture a hole from the valence-band top, which frees 0.85 eV. The atoms then move, by 1.8 amu^½ Å in mass-weighted distance, and give 0.10 eV to phonons, so the emission peaks at 0.75 eV. Of that relaxation, 0.03 eV is the correction for the cell's size, mostly for the ions' polarisation beyond it. The motion and its forces are only those within the cell. They relax too little within the cell for the phonons' energy to be told from noise, but by a classical estimate the band is 0.17 eV wide at half its height at 300 K. As it came, that energy is 30 meV, for a Huang–Rhys factor of 3.5, which is only for information. The two states' parabolas cross 1.3 eV up, which is the classical barrier to capture without light. Any error in HSE06's gap passes into these energies. This isn't the light of a transition within Zr's own d or f shells, which wasn't calculated. With so little relaxation the barrier can't be told from noise either. This hybrid's light, as it's calculated here, wasn't checked against measurement. This capture's relaxation rests on one k-point in the first supercell, and has no usable check on more. ", "Where Zr has a partly filled d or f shell, its levels are less sure, since its starting structures and spins come from semilocal functionals, and a hybrid too can misplace such a shell."], "on DD-RSH-CAM": ["Our DFT code then relaxed the perfect cell and six of the defect's structures in DD-RSH-CAM, on the same lattice but without dispersion forces. The perfect cell's atoms hardly moved. The valence-band top and the gap of 1.47 eV are DD-RSH-CAM's by our DFT code for the crystal's own cell, whose atoms were relaxed likewise, but on a k-mesh and with its symmetry kept. That hardly changed the gap. DD-RSH-CAM's share of exact exchange falls from 100% at short range to 10% at long range, which is the inverse of the crystal's electronic permittivity, and is half way between at 0.4 Å.", "At each structure's end our DFT code searched for a lower electronic state, with the net spin free. The atoms were held in that search, so it can miss a state that is lower only once they have moved. For the states that count it found none more than 0.03 eV lower.", "With r²SCAN+rVV10, VASP also relaxed the states that are stable or nearly so in a larger supercell, of 96 atoms whose images lie 14.8 Å apart, and corrected them likewise. That changed their energies by −0.11 eV at +1, −0.08 eV at 0 and −0.03 eV at −1. In that cell they and the perfect crystal were last relaxed with four k-points in place of one, which by itself changed their energies by up to 0.05 eV, except that a state with a trapped or a widely spread carrier kept one, and takes that change from a state without it. DD-RSH-CAM wasn't run in that cell, and its energies at those charges are given the same changes. Any other charge takes the change of the nearest one that was repeated without a trapped carrier. Where its own electron is spread and not trapped, that state takes the change of the one without it.", "As the Fermi level rises through the gap, the defect's charge goes from +1 to 0. (+1/0) lies 0.88 eV above the valence-band top and 0.59 eV below the conduction-band bottom. No negative state was found to be stable in the gap (but no starting structure put a second electron into the first one's distortion).", "Counting from the valence-band top, the study from r²SCAN+rVV10's energies, in HSE06's gap of 1.4 eV, has (+1/0) at 0.97 eV. That puts (+1/0) 0.45 eV below HSE06's conduction-band bottom. That study's energy at a charge of 0 isn't plain r²SCAN's, whose self-interaction tends to spread a carrier. The trapped electron's energy is taken from its orbital, as calculated in the same structure without that carrier.", "At a charge of +1, it has 1 As at 2.62 Å and 3 Sb at 2.78 Å, where Al had 1 As at 2.51 Å and 3 Sb at 2.65 Å. At a charge of 0, with one unpaired electron and 74% of the atoms' spin on one Zr, it has 1 As at 2.64 Å and 3 Sb at 2.81 Å, where Al had 1 As at 2.51 Å and 3 Sb at 2.65 Å.", "The defect's own relaxation in DD-RSH-CAM gained 0.00 eV at +1, 0.00 eV at 0, 0.01 eV at −1, 0.02 eV at −2 and 0.02 eV at −3. With self-interaction taken out, the study in r²SCAN traps an electron 0.45 eV from the conduction-band bottom, at a charge of 0. Methods can differ by half an eV or more on such a carrier, even on one structure.", "At a charge of 0 the defect can capture a hole from the valence-band top, which frees 0.88 eV. The atoms then move, by 1.7 amu^½ Å in mass-weighted distance, and give 0.09 eV to phonons, so the emission peaks at 0.80 eV. Of that relaxation, 0.03 eV is the correction for the cell's size, mostly for the ions' polarisation beyond it. The motion and its forces are only those within the cell. They relax too little within the cell for the phonons' energy to be told from noise, but by a classical estimate the band is 0.16 eV wide at half its height at 300 K. As it came, that energy is 31 meV, for a Huang–Rhys factor of 2.7, which is only for information. The two states' parabolas cross 1.9 eV up, which is the classical barrier to capture without light. Any error in DD-RSH-CAM's gap passes into these energies. This isn't the light of a transition within Zr's own d or f shells, which wasn't calculated. With so little relaxation the barrier can't be told from noise either. This hybrid's light, as it's calculated here, wasn't checked against measurement. This capture's relaxation rests on one k-point in the first supercell, and has no usable check on more. ", "Where Zr has a partly filled d or f shell, its levels are less sure, since its starting structures and spins come from semilocal functionals, and a hybrid too can misplace such a shell."]}, "run_times": ["HSE06 single point, with a search for lower states, in our DFT code, 2 runs (48 atoms): 59 to 87 s each on 8 vCPUs (AMD EPYC, Intel Xeon).", "HSE06 relaxation, with a search for lower states, in our DFT code (48 atoms): 15 s on one H200.", "HSE06 band edges of the host in our DFT code (8 atoms): 7 s on 16 vCPUs (AMD EPYC).", "HSE06 relaxation of the host's own cell in our DFT code (8 atoms): 12 s on 8 vCPUs (Intel Xeon).", "HSE06 band edges of the host in our DFT code (8 atoms): 7 s on 8 vCPUs (AMD EPYC).", "HSE06 relaxation, with a search for lower states, in our DFT code, 6 runs (48 atoms): 436 to 1,962 s each on 8 vCPUs (Intel Xeon).", "DD-RSH-CAM single point, with a search for lower states, in our DFT code, 2 runs (48 atoms): 104 to 124 s each on 8 vCPUs (AMD EPYC, Intel Xeon).", "DD-RSH-CAM relaxation, with a search for lower states, in our DFT code, 7 runs (48 atoms): 78 to 2,194 s each on 8 vCPUs (AMD EPYC, Intel Xeon).", "DD-RSH-CAM band edges of the host in our DFT code (8 atoms): 8 s on 16 vCPUs (AMD EPYC).", "DD-RSH-CAM relaxation of the host's own cell in our DFT code (8 atoms): 22 s on 8 vCPUs (Intel Xeon).", "DD-RSH-CAM band edges of the host in our DFT code (8 atoms): 44 s on 8 vCPUs (Intel Xeon).", "HSE06 single point of a reference in our DFT code, 2 runs (1 to 2 atoms): 11 to 18 s each on 8 vCPUs (AMD EPYC).", "r²SCAN+rVV10 single point, with a search for lower states, in our DFT code, 3 runs (48 atoms): 39 to 116 s each on 8 vCPUs (Intel Xeon).", "r²SCAN+rVV10 single point of a reference in our DFT code, 2 runs (1 to 2 atoms): 4 to 17 s each on 8 vCPUs (AMD EPYC, Intel Xeon)."]}